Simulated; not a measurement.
{"series": "Exchange of hydroxide, oxide or water for C₄H₆O₅, to give Zr(IV) with 1 × L-malate, at a net charge of q", "what_changes": "the net charge q, by protons", "about": "These values are gathered from the members' own records, and the series may have further members that aren't given here. A pair of members is compared in the methods that have both. The methods disagree on it if two put it in opposite orders, each by more than any stated margin, and it's otherwise too close to tell if one is within that margin. Signs are counted likewise. A percentage is null where the mean size is within the margin. Agreement between methods doesn't show that they're right.", "quantities": [{"quantity": "log₁₀ K of exchange, with 12 outer waters", "methods_and_checks": ["Single points in def2-TZVPD and SMD water, with any CCSD(T) in a local approximation (DLPNO) and near its basis limit, on B3LYP-D4's structures and vibrations of the lowest forms that a learned potential proposed, at 25 °C. Any CCSD(T) has ωB97M-V's outer waters. All methods share their arrangements, which scatter by about 6 kJ/mol a solute, so small differences between members may be chance. We found too few measured constants of this sort to check it. As a rough guide, this is the check of our binding constants. Against 553 binding constants that were measured, or follow from measured constants, ωB97M-V's values with 12 outer waters were 2.5 powers of ten off on average (50% of their mean size), with a mean error of +1.8."], "members": [{"member": "q = +2", "note": "[Zr(OH)₂(H₂O)₆]²⁺ + C₄H₆O₅ ⇌ [Zr(C₄H₄O₅)(H₂O)₅]²⁺ + 3 H₂O.", "ωB97M-V": 5.9, "PBE0-D3(BJ)": 11.3, "r²SCAN-D4": 7.0}, {"member": "q = 0", "note": "[Zr(OH)₄(H₂O)₂] + C₄H₆O₅ ⇌ [Zr(C₄H₄O₅)(OH)₂(H₂O)₂] + 2 H₂O.", "ωB97M-V": 7.9, "PBE0-D3(BJ)": 8.3, "r²SCAN-D4": 6.4, "CCSD(T)": 8.6}], "agreement": {"margin": 0.5, "all methods": {"on_each_member's_sign": {"agree": 2, "disagree": 0}, "on_each_pair's_order": {"agree": 0, "disagree": 1}}, "PBE0-D3(BJ) against ωB97M-V": {"on_each_member's_sign": {"agree": 2, "disagree": 0}, "on_each_pair's_order": {"agree": 0, "disagree": 1}, "mean_difference": 2.9, "mean_absolute_difference_as_percent_of_the_mean_size": 42.0, "mean_absolute_difference_in_changes_between_members_as_percent_of_their_mean_size": 250.0}, "r²SCAN-D4 against ωB97M-V": {"on_each_member's_sign": {"agree": 2, "disagree": 0}, "on_each_pair's_order": {"agree": 0, "disagree": 1}, "mean_difference": -0.2, "mean_absolute_difference_as_percent_of_the_mean_size": 18.8, "mean_absolute_difference_in_changes_between_members_as_percent_of_their_mean_size": 130.0}}}, {"quantity": "log₁₀ K of exchange, with no outer waters", "methods_and_checks": ["Single points in def2-TZVPD and SMD water, with any CCSD(T) in a local approximation (DLPNO) and near its basis limit, on B3LYP-D4's structures and vibrations of the lowest forms that a learned potential proposed, at 25 °C. Each species' form was chosen by ωB97M-V, allowing for outer waters, and so needn't be its lowest without them, or in another method. We found too few measured constants of this sort to check it. As a rough guide, this is the check of our binding constants. Against 553 binding constants that were measured, or follow from measured constants, ωB97M-V's values with no outer waters were 9.3 powers of ten off on average (185% of their mean size), with a mean error of +9.3."], "members": [{"member": "q = +2", "note": "[Zr(OH)₂(H₂O)₆]²⁺ + C₄H₆O₅ ⇌ [Zr(C₄H₄O₅)(H₂O)₅]²⁺ + 3 H₂O.", "ωB97M-V": 7.4, "PBE0-D3(BJ)": 9.6, "r²SCAN-D4": 7.4, "LC-ωPBE-D3(BJ)": 9.7}, {"member": "q = 0", "note": "[Zr(OH)₄(H₂O)₂] + C₄H₆O₅ ⇌ [Zr(C₄H₄O₅)(OH)₂(H₂O)₂] + 2 H₂O.", "ωB97M-V": 10.0, "PBE0-D3(BJ)": 9.9, "r²SCAN-D4": 9.6, "LC-ωPBE-D3(BJ)": 10.7, "CCSD(T)": 10.6}], "agreement": {"margin": 0.5, "all methods": {"on_each_member's_sign": {"agree": 2, "disagree": 0}, "on_each_pair's_order": {"agree": 0, "disagree": 0, "too_close_to_tell": 1}}, "PBE0-D3(BJ) against ωB97M-V": {"on_each_member's_sign": {"agree": 2, "disagree": 0}, "on_each_pair's_order": {"agree": 0, "disagree": 0, "too_close_to_tell": 1}, "mean_difference": 1.05, "mean_absolute_difference_as_percent_of_the_mean_size": 13.2, "mean_absolute_difference_in_changes_between_members_as_percent_of_their_mean_size": 88.5}, "r²SCAN-D4 against ωB97M-V": {"on_each_member's_sign": {"agree": 2, "disagree": 0}, "on_each_pair's_order": {"agree": 1, "disagree": 0}, "mean_difference": -0.2, "mean_absolute_difference_as_percent_of_the_mean_size": 2.3, "mean_absolute_difference_in_changes_between_members_as_percent_of_their_mean_size": 15.4}, "LC-ωPBE-D3(BJ) against ωB97M-V": {"on_each_member's_sign": {"agree": 2, "disagree": 0}, "on_each_pair's_order": {"agree": 1, "disagree": 0}, "mean_difference": 1.5, "mean_absolute_difference_as_percent_of_the_mean_size": 17.2, "mean_absolute_difference_in_changes_between_members_as_percent_of_their_mean_size": 61.5}}}, {"quantity": "the product's shortest bond from the centre to that ligand, in Å", "methods_and_checks": ["B3LYP-D4 in C-PCM water, with no outer waters. Each species' form was chosen by ωB97M-V, allowing for outer waters, and so needn't be its lowest without them, or in another method."], "members": [{"member": "q = +2", "note": "In [Zr(C₄H₄O₅)(H₂O)₅]²⁺.", "B3LYP-D4": 1.981}, {"member": "q = 0", "note": "In [Zr(C₄H₄O₅)(OH)₂(H₂O)₂].", "B3LYP-D4": 2.139}]}]}